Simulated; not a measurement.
{"formula": "BaCd2P2", "space_group": "P-3m1", "property": "electronic permittivity and Born charges", "method": {"name": "HSE06 perturbation theory, with the ions held, on the structure from r²SCAN+rVV10", "program": "dft", "known_error": "In our tests of HSE06 on 19 crystals without moments, the electronic permittivity was typically 2% from the measured one, and at worst 35% too low."}, "notes": ["The indices and the reflectance, at normal incidence, hold well below the gap and above the vibrations, and the polarisability is by Clausius and Mossotti's relation. A single permittivity is a mean over directions, and the single index and the reflectance follow from the mean electronic permittivity. The principal indices are listed lowest first, and the birefringence is their spread.", "Tensors have x along a and y in the plane of a and b, and a Born tensor is that of the atom at its site's listed position, with a row for each direction of the field.", "The structure's stability wasn't tested in HSE06.", "The remaining notes are on the crystal's structure and ground state.", "The gap in r²SCAN+rVV10 is typically 20 to 30% too narrow, by our tests."], "caution": "Some of these results are doubtful; see the notes after them.", "values": {"electronic_permittivity": 9.52, "refractive_index": 3.09, "principal_refractive_indices": [3.016, 3.12, 3.12], "birefringence": 0.104, "reflectance_below_the_gap": 0.261, "electronic_polarisability_Å3_per_formula_unit": 22.4, "electronic_permittivity_tensor": [[9.73, 0, 0], [0, 9.73, 0], [0, 0, 9.1]], "born_charges_e": [{"site": "Ba", "mean": 2.83, "tensor": [[2.38, 0, 0], [0, 2.38, 0], [0, 0, 3.74]]}, {"site": "Cd", "mean": 1.96, "tensor": [[2.12, 0, 0], [0, 2.12, 0], [0, 0, 1.62]]}, {"site": "P", "mean": -3.37, "tensor": [[-3.31, 0, 0], [0, -3.31, 0], [0, 0, -3.49]]}]}, "structure": {"cell": {"a": 4.401, "c": 7.554}, "sites": [["Ba", "1a", 0, 0, 0], ["Cd", "2d", "1/3", "2/3", 0.3696], ["P", "2d", "1/3", "2/3", 0.7335]], "relaxed_in": "r²SCAN+rVV10", "starting_structure": "a calculated one from the Materials Project"}, "ground_state": {"method": "r²SCAN+rVV10", "program": "dft", "energy_above_hull_meV_per_atom": 0, "magnetic_order": "none"}, "notes_on_the_results": {"notes": ["Where the gap without exact exchange is narrow or closed, as it is here, HSE06's electronic permittivity can be far off."]}, "run_times": {"this_property": ["HSE06 single point (5 atoms, 75 k-points): 8 s on 16 vCPUs (AMD EPYC).", "HSE06 DFPT permittivity and Born charges with their ground state (5 atoms, 75 k-points, 600-point k-mesh for the field's response in a reduced basis, 1,568-point k-mesh for the sum of the electric susceptibility, 18-point k-mesh for the exact exchange in that response): 6.1 min on 16 vCPUs (AMD EPYC).", "Together these used 99 vCPU-minutes."]}}